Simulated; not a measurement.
{"formula": "Cu2P7", "space_group": "C2/m", "property": "point defect", "of": {"defect": "Ge on P's site", "site": ["P", "8j", 0.1195, 0.3425, 0.1692]}, "method": {"name": "r²SCAN supercell at one k-point, searched from several starting structures in PBEsol, corrected for its size, and set against HSE06's band edges", "program": "VASP 6.6.1, with our DFT code for the band edges and the permittivity, and pydefect 0.10.1 for the correction", "known_error": "Twenty-four acceptors' levels were 0.26 eV from measured ones on average, and mostly too deep; formation energies were 0.5 eV off for Schottky and Frenkel pairs, nearly all in halides, and a like calculation of neutral oxygen vacancies was 0.8 eV off."}, "notes": ["Charges from +1 to −1 were calculated, in a supercell of 108 atoms whose images lie 12.6 Å apart. There, at one mean-value k-point, away from Γ, VASP relaxed ten defect structures with PBEsol, and then, with r²SCAN, the best at each charge that the defect held. A relaxation stops, often at its first step in the second functional, once it is predicted to gain under 4 meV more in the first or 8 meV in the second, and that gain is counted. One that runs out of steps may have up to 50 meV left. The size correction (after Kumagai and Oba) uses a static permittivity of 12.8 to 13.3 by axis. Of three sites it is on the one that is lowest at a charge of −1, by 0.35 and 0.36 eV in PBEsol. Its other charges were started only there, and on another site its levels may differ. Of the nine sites that P has, only three were calculated."], "caution": "Some of these results are doubtful; see the notes after them.", "values": {"host_band_gap_eV": 1.29, "stable_charges": [0, -1], "transition_levels": [{"charges": "0/-1", "above_valence_band_eV": 0.05, "below_conduction_band_eV": 1.24, "kind": "probably a shallow acceptor"}], "formation_energy_with_fermi_level_at_valence_band_top_eV": {"0": 1.04, "-1": 1.09}, "formation_energy_with_fermi_level_in_mid_gap_eV": 0.44, "growth_for_these_energies": {"favours_the_defect": "most", "chemical_potentials_from_elements_at_0_K_eV": {"Ge": -0.11, "P": -0.12}, "in_equilibrium_with": ["solid CuP₂ from the Materials Project", "solid CuGe₂P₃ from Alexandria"]}, "unpaired_electrons": {"0": 1, "-1": 0}}, "structure": {"cell": {"a": 12.646, "b": 7.243, "c": 14.646, "beta": 107.51}, "sites": [["Cu", "4i", 0.0337, 0, 0.3557], ["Cu", "4i", 0.1562, 0, 0.9669], ["Cu", "4i", 0.2813, 0, 0.5732], ["Cu", "4i", 0.3809, 0, 0.2061], ["P", "4i", 0.1042, 0, 0.796], ["P", "4i", 0.2233, 0, 0.4074], ["P", "4i", 0.3462, 0, 0.0442], ["P", "4i", 0.472, 0, 0.6445], ["P", "8j", 0.0192, 0.2538, 0.5781], ["P", "8j", 0.0924, 0.2646, 0.0181], ["P", "8j", 0.1195, 0.3425, 0.1692], ["P", "8j", 0.2017, 0.2422, 0.6225], ["P", "8j", 0.2053, 0.2346, 0.7758]], "relaxed_in": "r²SCAN", "starting_structure": "a calculated one from the Materials Project"}, "ground_state": {"method": "r²SCAN", "program": "our DFT code", "energy_above_hull_meV_per_atom": 0, "magnetic_order": "none"}, "notes_on_the_results": {"notes": ["Aligned by the mean electrostatic potential, HSE06's valence-band top lies 0.43 eV below r²SCAN's, and its conduction-band bottom 0.04 eV above r²SCAN's, whose gap is 0.82 eV with the supercell's settings. Unless it is said below, a deep level stays put while those edges move, so its depth changes by that edge's shift.", "At a charge of 0 the hole has a wide orbital made of the band's own states, so that hole's energy is counted from the valence-band top, and moves with it from r²SCAN to HSE06.", "At a charge of −1, it has 3 P at 2.37 to 2.46 Å, where P had 3 P at 2.19 to 2.28 Å, and lies 0.3 Å off the site. At a charge of 0, with one unpaired electron and 31% of the atoms' spin on one Ge and one Cu, it has 3 P at 2.38 to 2.43 Å, where P had 3 P at 2.19 to 2.28 Å, and lies 0.3 Å off the site.", "With the Fermi level at the valence-band top, the formation energy is 1.23 eV at a charge of +1. By these runs that charge is never stable, and in a larger cell the defect may not keep it.", "With the Fermi level less than 0.20 eV below the conduction-band bottom its energy is below zero, so it would form until it had pushed the Fermi level back.", "The level (0/−1) is probably shallow, since nearly all of its depth is the correction for the cell's size. Only the nearest neighbours are listed, so longer bonds may be left out.", "The remaining notes are on the crystal's structure and ground state.", "At its size, the gap in r²SCAN is typically 20 to 40% too narrow, by our tests, and can be under half the real one."]}, "run_times": {"this_property": ["Our DFT code, r²SCAN single point (36 atoms, 15 k-points): 27 s on 4 vCPUs (Intel Xeon Platinum 8223CL).", "Our DFT code, HSE06 single point with band energies (36 atoms, 30 k-points, bands at 1 k-point): 8.2 min on 32 vCPUs (Intel Xeon).", "Our DFT code, r²SCAN single point with band energies (36 atoms, 32 k-points, bands at 4 k-points): 19 s on 4 vCPUs (AMD EPYC 9R45).", "Our DFT code, r²SCAN DFPT Γ-point phonons, permittivity and Born charges with their ground state (36 atoms, 64 k-points, further k-points of its own for the field's response): 10 min on 16 vCPUs (Intel Xeon 6975P-C).", "pydefect, finite-size charge corrections, 9 runs: 2 s each on 4 vCPUs, summing to 18 s.", "Its runs, timed or not, include those on the perfect crystal, and any on an element, but not those behind its hull of competing phases."]}}